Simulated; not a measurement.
{"formula": "Sr2CrSbO6", "space_group": "C2/m", "property": "Bader charges", "method": {"name": "r²SCAN+U (U = 1 eV on Cr), with Bader's analysis of the density", "program": "our DFT code", "known_error": "In our tests on over 100 crystals, our DFT code's and VASP's mean charges of an element differed by 0.01 e in the median, and by about 0.3 e at most, in perchlorates, where our DFT code's match a calculation with all the electrons."}, "notes": ["A Bader charge is not an oxidation state: in a salt it's usually smaller, and in an alloy it also counts how the atoms share the space.", "Our own script averages the atoms' charges, and gives any maximum of the density on a bond between two like atoms of a non-metal or metalloid to those atoms.", "The values leave out spin–orbit coupling.", "The remaining notes are on the crystal's structure and ground state.", "In our tests on oxides, the gap in r²SCAN with a U missed measured ones by 0.5 eV on average, and was about as often too wide as too narrow.", "r²SCAN+U can choose the wrong magnetic order, or give one to a crystal that really has none."], "structure": {"cell": {"a": 9.649, "b": 5.564, "c": 5.608, "beta": 125.55}, "sites": [["Sr", "4i", 0.2503, 0, 0.7477], ["Cr", "2a", 0, 0, 0], ["Sb", "2d", 0, 0.5, 0.5], ["O", "4i", 0.2514, 0, 0.1993], ["O", "8j", 0.0275, 0.251, 0.2793]], "relaxed_in": "r²SCAN+U (U = 1 eV on Cr)", "starting_structure": "a calculated one from the Materials Project"}, "values": {"mean_charges_e": {"Sr": 1.63, "Cr": 1.92, "Sb": 3.09, "O": -1.38}, "mean_basin_volumes_Å3": {"Sr": 15.5, "Cr": 7.6, "Sb": 8.4, "O": 12.6}}, "ground_state": {"method": "r²SCAN+U", "program": "our DFT code", "energy_above_hull_meV_per_atom": 0, "magnetic_order": "antiferromagnetic"}, "run_times": {"this_property": ["Our DFT code, r²SCAN+U single point with Bader charges (20 atoms, 192 k-points, spin-polarised): 53 s on 16 vCPUs (AMD EPYC)."]}}